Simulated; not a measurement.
{"formula": "BaS2", "space_group": "C2/c", "property": "point defect", "of": {"defect": "P on S's site"}, "method": {"name": "r²SCAN+rVV10 supercell at one k-point, searched from several starting structures in PBEsol, corrected for its size, and set against HSE06's band edges", "program": "VASP 6.6.1, with our DFT code for the band edges and the permittivity, and pydefect 0.10.1 for the correction", "known_error": "Twenty-four acceptors' levels were 0.26 eV from measured ones on average, and mostly too deep; formation energies were 0.5 eV off for Schottky and Frenkel pairs, nearly all in halides, and a like calculation of neutral oxygen vacancies was 0.8 eV off."}, "notes": ["Charges from +1 to −1 were calculated, in a supercell of 48 atoms whose images lie 9.5 Å apart. There, at one mean-value k-point, away from Γ, VASP relaxed twelve defect structures with PBEsol, and then, with r²SCAN+rVV10, the best at each charge that the defect held. A relaxation stops, often at its first step in the second functional, once it is predicted to gain under 4 meV more in the first or 8 meV in the second, and that gain is counted. One that runs out of steps may have up to 50 meV left. The size correction (after Kumagai and Oba) uses a static permittivity of 8.1 to 10.0 by axis.", "The remaining notes are on the crystal's structure and ground state.", "The gap in r²SCAN+rVV10 is typically 20 to 30% too narrow, by our tests."], "caution": "Some of these results are doubtful; see the notes after them.", "values": {"host_band_gap_eV": 2.71, "stable_charges": [1, 0, -1], "transition_levels": [{"charges": "+1/0", "above_valence_band_eV": 0.46, "below_conduction_band_eV": 2.25}, {"charges": "0/-1", "above_valence_band_eV": 1.54, "below_conduction_band_eV": 1.17}], "formation_energy_with_fermi_level_at_valence_band_top_eV": {"+1": 2.79, "0": 3.25, "-1": 4.79}, "formation_energy_with_fermi_level_in_mid_gap_eV": 3.25, "growth_for_these_energies": {"favours_the_defect": "most", "chemical_potentials_from_elements_at_0_K_eV": {"P": -2.02, "S": -0.19}, "in_equilibrium_with": ["the phases into which the crystal would decompose, in its place", "solid BaS from the Materials Project", "solid BaS₃ from the Materials Project", "solid Ba₃P₂S₈ from the Materials Project"]}, "unpaired_electrons": {"+1": 0, "0": 1, "-1": 0}, "capture_of_a_carrier": {"charge_before": -1, "captures": "hole", "zero_phonon_line_eV": 1.54, "relaxation_energy_eV": 0.51, "mean_phonon_energy_meV": 33, "huang_rhys_factor": 15.3, "classical_barrier_to_nonradiative_capture_eV": 0.52, "emission_peak_if_radiative_eV": 1.03, "emission_width_at_300_K_eV": 0.41}}, "structure": {"cell": {"a": 9.302, "b": 4.739, "c": 9.03, "beta": 118.32}, "sites": [["Ba", "4e", 0, 0.1437, 0.25], ["S", "8f", 0.1612, 0.353, 0.0221]], "relaxed_in": "r²SCAN+rVV10", "starting_structure": "a measured one from the Crystallography Open Database"}, "ground_state": {"method": "r²SCAN+rVV10", "program": "our DFT code", "energy_above_hull_meV_per_atom": 6, "magnetic_order": "none"}, "notes_on_the_results": {"notes": ["Aligned by the mean electrostatic potential, HSE06's valence-band top lies 0.42 eV below r²SCAN+rVV10's, and its conduction-band bottom 0.36 eV above r²SCAN+rVV10's, whose gap is 1.92 eV with the supercell's settings. Unless it is said below, a deep level stays put while those edges move, so its depth changes by that edge's shift.", "At a charge of −1, it has 2 S at 2.10 to 2.17 Å, where S had 1 S at 2.11 Å, and lies 0.7 Å off the site, and one S atom has moved 1.6 Å towards the defect's site. At a charge of 0, with one unpaired electron and 49% of the atoms' spin on one P, it has 2 S at 2.06 Å, where S had 1 S at 2.11 Å, and lies 0.5 Å off the site, and one S atom has moved 1.5 Å towards the defect's site. At a charge of +1, it has 2 S at 2.05 Å, where S had 1 S at 2.11 Å, and lies 1.0 Å off the site, and one S atom has moved 1.2 Å towards the defect's site.", "These energies put the crystal 6 meV per atom above its competing phases of other formulas, which is within the functional's error, so it is taken as level with them, which narrows the chemical potentials' range or fixes them.", "At a charge of −1 the defect can capture a hole from the valence-band top, which frees 1.54 eV. The atoms then move, by 4.8 amu^½ Å in mass-weighted distance, and give 0.51 eV to phonons, so the emission peaks at 1.03 eV. Of that relaxation, 0.15 eV is the correction for the cell's size, mostly for the ions' polarisation beyond it. The motion and its forces are only those within the cell. By the forces that set off that motion, the phonons' mean energy is 33 meV, and so the Huang–Rhys factor is 15. That makes the band 0.30 eV wide at half its height in the cold, and 0.41 eV at 300 K. The two states' parabolas cross 0.52 eV up, which is the classical barrier to capture without light. Any error in HSE06's gap passes into these energies. Stiff modes rule the phonons' mean energy, so the Huang–Rhys factor is a lower bound. The hole is taken from its band's edge, though by this method it first traps itself in this crystal, by perhaps 0.21 eV, which would lower the zero-phonon line by as much. In our tests in GaN, this method's emission peaks were 0.15 to 0.9 eV too low.", "Only the nearest neighbours are listed, so longer bonds may be left out. HSE06 often makes so wide a gap too narrow, by a few tenths of an eV or, in the widest, by over 2 eV, so levels may lie further from one edge or both than is given, and one just inside the true gap may be missed. The edges' error also passes into the formation energies of charged states, and of those with a shallow or localised carrier.", "The remaining notes are on the crystal's structure and ground state.", "Learned potentials relaxed some other structures of this formula and put them higher, and DFT didn't calculate them, so one may still be lower."]}, "run_times": {"this_property": ["Our DFT code, r²SCAN single point, 2 runs (6 atoms): 5 s (64 k-points) and 9 s (240 k-points) on 4 vCPUs (AMD EPYC).", "Our DFT code, r²SCAN single point with band energies, 3 runs (6 atoms): from 6 s (64 k-points, bands at 20 k-points) to 10 s (64 k-points, bands at 103 k-points) on 4 vCPUs (AMD EPYC), summing to 23 s.", "Our DFT code, HSE06 single point with band energies (6 atoms, 64 k-points, bands at 2 k-points): 34 s on 16 vCPUs (AMD EPYC).", "Our DFT code, r²SCAN DFPT Γ-point phonons, permittivity and Born charges with their ground state (6 atoms, 98 k-points, further k-points of its own for the field's response): 12 s on 16 vCPUs (AMD EPYC).", "pydefect, finite-size charge corrections, 13 runs: 2 to 3 s each on 4 vCPUs (AMD EPYC), summing to 27 s.", "Its runs, timed or not, include those on the perfect crystal, and any on an element, but not those behind its hull of competing phases."]}}